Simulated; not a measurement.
{"formula": "CeWO4Cl", "space_group": "P2_1/c", "property": "a calculation that gave no result", "of": "the paramagnet's gap, local moments and mass enhancement, from its d electrons' repulsion", "method": {"name": "DFT+DMFT, starting from the crystal as relaxed in r²SCAN+U (U = 1 eV on Ce and 3 eV on W)", "program": "Quantum ESPRESSO 7.5", "settings": {"double_counting": "following", "bands": "pbesol", "kelvin": 600, "anion_u": true}, "in_general": "Dynamical mean-field theory solves open d shells' density–density repulsion by quantum Monte Carlo, without magnetic order, spin–orbit coupling or correlations between atoms. It starts from DFT, with a fixed U lowering anions' p levels. U is from linear response (±0.5 eV), and J 70% of the atom's. Gaps are mostly within 1 eV of measurement (Fe₂O₃'s is nearly doubled), γ within about threefold. Some Mott insulators stay metallic. This calculation starts from PBEsol's bands. In our tests its gaps on r²SCAN's and PBEsol's bands differed by up to about 0.8 eV, either way. On r²SCAN's its γ was lower in 9 of 10 metals, typically by 15%, and so further below measurement in 8. On r²SCAN's bands over a third of the high-spin oxides of Mn, Fe and Co didn't settle, and so got no values. On PBEsol's, the fluoride MnF₂'s gap is 2 to 4 eV too narrow. Quantum ESPRESSO gives the bands and U. TRIQS gives the orbitals and lattice sums, and w2dynamics the Monte Carlo, which TRIQS repeats. Our own scripts run the loop, fit the self-energy, and derive gaps, masses and γ."}, "notes": ["Its times may leave out other runs that it had begun."], "structure": {"cell": {"a": 19.69, "b": 5.961, "c": 7.734, "beta": 101.31}, "sites": [["Ce", "4e", 0.1049, 0.193, 0.1787], ["Ce", "4e", 0.3951, 0.6947, 0.574], ["W", "4e", 0.1776, 0.7486, 0.4875], ["W", "4e", 0.3225, 0.248, 0.8104], ["O", "4e", 0.1333, 0.0188, 0.4734], ["O", "4e", 0.1353, 0.0138, 0.91], ["O", "4e", 0.1701, 0.6854, 0.7148], ["O", "4e", 0.2321, 0.2482, 0.241], ["O", "4e", 0.2679, 0.7419, 0.0091], ["O", "4e", 0.3295, 0.1851, 0.0449], ["O", "4e", 0.3652, 0.5136, 0.2759], ["O", "4e", 0.3667, 0.5186, 0.8398], ["Cl", "4e", 0.0103, 0.734, 0.6311], ["Cl", "4e", 0.4896, 0.234, 0.1206]], "relaxed_in": "r²SCAN+U (U = 1 eV on Ce and 3 eV on W)", "starting_structure": "a measured one from the Crystallography Open Database"}, "notes_on_the_results": {"notes": ["In PBEsol without spin, the d shells of W1 and W2 have under 0.25 states in the nearest 1.5 eV of the filled bands or of the empty ones. That is this method's cut-off, so it finds no open shell to correlate. Ce is taken as trivalent, as its moment in the ground state suggests, and Nd's pseudopotential, which has no 4f levels, stands in for it."]}, "run_times": {"this_calculation": ["Quantum ESPRESSO, PBEsol ground state with its orbital projections (56 atoms): 4.1 min on 16 vCPUs (AMD EPYC)."]}}